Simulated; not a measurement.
{"material": "amorphous Ba₄₅Zn₃₂Si₂₃ oxide", "nominal_atomic_percent": {"Ba": 20.18, "O": 55.16, "Si": 10.31, "Zn": 14.35}, "how_its_cells_were_made": "The learned potential PET-MAD-S 1.6 cooled 6 melts of about 98 atoms (starting temperature 3900 to 4300 K) at 86 to 94 K/ps, with its pressure corrected to DFT's, to 45% of their starting temperature, and then to 300 K in a few ps. VASP, in r²SCAN+rVV10 without spin, then relaxed each glass's atoms and volume at 0 K. Springs kept the hot anions from pairing. So fast a quench leaves more disorder than a real glass has, and the composition may really crystallise or unmix.", "cell": "Number 6 of 6. One cell's values scatter about the glass's.", "atoms_in_the_cell": {"Ba": 20, "O": 56, "Si": 11, "Zn": 14}, "structure": {"method": "A learned potential's quench, last relaxed in r²SCAN+rVV10 by our DFT code.", "cubic_cell_side_angstrom": 11.888, "positions_angstrom": {"Ba": [[2.55, 5.3, 10.78], [5.9, 0.16, 10.4], [8.66, 3.73, 3.22], [11.35, 7.2, 3.96], [11.17, 11.26, 9.3], [5.46, 10.88, 6.31], [10.0, 9.58, 0.84], [5.09, 6.63, 7.94], [6.27, 7.11, 4.14], [10.06, 3.38, 10.47], [9.3, 5.92, 6.98], [2.68, 2.92, 6.57], [4.33, 9.09, 1.54], [6.34, 3.9, 0.15], [11.54, 0.35, 5.23], [7.39, 2.5, 7.19], [7.25, 11.63, 3.12], [3.31, 9.34, 9.67], [11.48, 1.69, 1.49], [2.52, 4.1, 2.66]], "O": [[1.58, 7.7, 5.63], [3.13, 3.13, 9.18], [9.77, 0.84, 7.05], [7.32, 8.34, 1.56], [3.9, 3.35, 0.65], [11.16, 11.02, 2.79], [9.64, 7.01, 1.43], [6.84, 8.54, 6.37], [2.75, 7.04, 8.8], [2.72, 0.38, 5.89], [8.16, 10.56, 5.27], [2.67, 7.78, 0.09], [10.12, 3.89, 1.07], [2.81, 0.16, 8.58], [0.06, 2.9, 6.21], [11.45, 8.34, 10.59], [1.62, 11.48, 1.69], [4.98, 4.88, 9.92], [7.66, 11.2, 0.52], [8.93, 1.14, 1.92], [7.85, 1.79, 11.4], [8.53, 8.84, 10.61], [7.66, 6.48, 11.56], [7.33, 5.7, 2.13], [11.68, 6.79, 8.34], [4.47, 6.12, 5.59], [9.64, 6.48, 9.85], [0.65, 5.84, 2.01], [3.38, 6.89, 3.01], [0.71, 11.07, 7.21], [5.93, 1.17, 4.95], [5.36, 9.44, 11.01], [7.37, 7.27, 8.94], [5.8, 2.41, 9.4], [4.97, 3.91, 7.45], [4.37, 3.3, 4.45], [10.04, 0.23, 11.58], [1.53, 10.4, 4.03], [8.98, 7.94, 4.88], [9.35, 3.69, 8.09], [1.44, 10.55, 11.11], [1.45, 4.79, 5.01], [3.13, 9.92, 7.02], [0.68, 8.96, 1.87], [11.88, 1.91, 9.19], [4.29, 9.92, 4.15], [1.61, 1.3, 11.56], [10.64, 4.84, 4.81], [7.14, 11.02, 8.34], [6.25, 2.39, 2.63], [3.74, 11.72, 0.24], [11.83, 5.69, 10.88], [4.0, 1.11, 3.04], [0.24, 2.83, 3.66], [9.21, 9.29, 7.28], [7.33, 4.69, 5.52]], "Si": [[0.07, 3.89, 4.91], [5.19, 2.05, 3.79], [2.29, 11.34, 7.2], [11.26, 6.86, 9.9], [0.75, 10.42, 2.62], [4.73, 3.54, 9.04], [2.1, 11.72, 0.12], [8.34, 9.03, 5.88], [8.62, 0.68, 0.38], [8.02, 6.86, 1.27], [8.29, 7.26, 10.26]], "Zn": [[1.96, 7.14, 1.79], [11.01, 5.54, 0.91], [8.65, 11.29, 7.14], [7.03, 9.4, 11.76], [3.93, 1.59, 1.09], [7.59, 9.17, 8.53], [5.47, 4.47, 5.56], [1.04, 8.69, 11.72], [2.75, 9.14, 5.16], [1.46, 7.24, 7.48], [2.77, 6.36, 4.82], [10.78, 2.47, 7.68], [3.2, 11.58, 4.08], [1.86, 1.67, 9.59]]}}, "density": {"method": "The volume that VASP's r²SCAN+rVV10 gave after the learned potential's quench.", "known_error": "It was 4% from the measured density (root mean square) in 45 oxide glasses and dense films.", "g_per_cm3": 4.81}, "thermal_conductivity": {"method": "Calculated by the harmonic theory of Allen and Feldman, in r²SCAN+rVV10 without spin, by our plane-wave PAW DFT code. That relaxed the cell's atoms again at its volume, to 0.003 eV/Å, and found its force constants by perturbation theory, at 500 eV and Γ. They were interpolated to 4×4×4 wavevectors, with the long-ranged forces of the Born charges. A mode's diffusivity sums its couplings to the others by the heat flux, and we gave that sum's delta function a Gaussian's standard deviation of 0.82 meV, which is four spacings of the lower half of the modes. The modes have Bose–Einstein statistics, and the structure is frozen at every temperature. Anharmonicity, the long free paths of sound waves, any electrons' heat and a film's interfaces are left out.", "known_error": "It usually reads low, and it failed its check on films. For about 55 bulk oxide glasses at room temperature, it gave a median 0.8 of the measured value, and 0.65 to 1.1 for eight in ten. About a quarter of those were measured as diffusivities, which we multiplied by our own heat capacities. For 19 oxide and nitride films the median was 0.8 too, but that range was 0.5 to 1.6, and it predicted the changes between one laboratory's films no better than assuming none. In–Zn and In–Ga–Zn oxides read 0.45 to 0.75, and no oxide of Hf or Zr could be checked. Other temperatures are nearly unchecked, and the cold values can be much lower still, as Si₃N₄'s was at 100 K.", "at_300_k_w_per_m_k": 0.436, "along_x_y_and_z_at_300_k_w_per_m_k": [0.424, 0.411, 0.474], "by_temperature_w_per_m_k": {"100 K": 0.304, "150 K": 0.362, "200 K": 0.397, "250 K": 0.42, "300 K": 0.436, "400 K": 0.457, "500 K": 0.468, "600 K": 0.476}}, "dielectric_response": {"method": "Perturbation theory in r²SCAN+rVV10 by our DFT code, on a shifted 2×2×2 mesh, with the ions' part from the harmonic modes at Γ. One soft mode can dominate that part in a cell.", "known_error": "These weren't themselves checked against measurements. In 356 oxide cells both constants were a median 2% above those of a method in VASP, whose static constant erred by about 25% against measured oxides. That one was 1.6 to 1.8 times too high for five of nine films with much La or Zr, and only 0.4 to 0.6 of the four highest measured constants, those of Nb₂O₅, SrTa₂O₆, LaLuO₃ and a bismuth borate.", "electronic_dielectric_constant": 3.19, "static_dielectric_constant": 12.8, "mean_born_charges_e": {"Ba": 2.65, "O": -1.99, "Si": 2.94, "Zn": 1.88}}, "run_times": ["r²SCAN+rVV10 relaxation, perturbation theory with a field and Allen–Feldman sums in our DFT code (101 atoms): 635 s on 16 vCPUs (AMD EPYC)."]}